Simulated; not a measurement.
{"title": "Diffusion of Rh through CoSi₂, by Si vacancies", "series": ["Guests in CoSi₂, on the Si site", "Rh in silicides, on a non-metal's site"], "method": "Plane-wave PAW DFT in our DFT code, in a neutral periodic cell of the ideal crystal, of fixed size, at 0 K, with no zero-point energy or spin–orbit coupling. The learned potential PET-OMat-S 1.0 proposed starting structures, and gives none of the values. r²SCAN relaxed them with quicker settings: a 2×2×2 k-mesh, a smearing of 0.2 eV, coarser grids, larger cores for a host's late metals, and plane waves that fade out around 390 eV. r²SCAN's energies are single points at those structures, on a 5×5×5 mesh (interpolated from a coarser one) with that cutoff at 510 eV and a search for lower electronic and magnetic states, and are extrapolated from a smearing of 0.1 eV to none. PBEsol, RPBE and optB86b-vdW gave single points on the coarse mesh, with spin only where r²SCAN has moments and with those structures stretched to each one's own lattice, and take r²SCAN's correction for the mesh.", "search": "The potential found 37 forms and tried 173 paths between them. r²SCAN then made 25 relaxations, screened the saddles that could matter by single points, and made 11 climbing-image elastic bands, from bent starts. No saddle's vibrations were calculated. The search allows one vacancy, within 4.8 Å of the guest, and at most one host atom on a wrong site, so it leaves out clusters of vacancies. This is diffusion through the perfect lattice, while in a real film grain boundaries are often much faster.", "definitions": "The migration barrier is the highest saddle of the lowest path found on which the guest can travel without end, over the defect's lowest form. The pair has to travel as a whole, so the vacancy must also get round the guest, or leave it and come back. A binding energy is positive where the two attract. The activation energies are the highest saddle over the lone guest on its site, with and without the cost of making the vacancy, and hold at low temperature while few guests are paired. But where a vacancy costs less than the binding energy, most guests on these sites are paired in equilibrium, so the one with equilibrium vacancies counts from the pair, and equals the migration barrier. Clusters aren't allowed for. A guest that prefers another sort of site has to pay that difference too. A removed host atom goes to a reservoir at either of two limits. Each is where the host meets that pure element (hexagonal close-packed Co; diamond-cubic Si) or, if that comes first, where the other element's vacancies cost nothing. Each method has its own limits, which are named as in r²SCAN. These are outer bounds, which ignore antisites, the host's other compounds and any that the guest would form. A relaxation volume is by how much the defect would swell a free crystal, and directions are on the conventional cell's three axes.", "known_errors": "Against measurements, the main method's activation energies with equilibrium vacancies, taken at a pure element's chemical potential or midway between the two and not at these records' narrower limits, were 51% off on average (2.25 eV, and at worst 101% too high, for Mo in MoSi₂) for 10 cases in TiC, ZrC, NbC, NiAl, MoSi₂, TiSi₂, CoSi₂ and TiN, and 9 were too high. That misses our mark for the values. The other functionals erred alike. The cell's size and the search's limits explain a part. The rest, which wasn't tested, is probably that real samples are off stoichiometry, and diffuse by clusters of defects or along boundaries. So diffusion in a real film may be many decades faster. The barrier wasn't checked apart from the other terms. In tests, a final mesh 1.6 times as dense moved 9 barriers by 0.01 eV on average (0.4% of their size, and 0.03 eV at most), and 21 vacancies' formation energies by 0.03 eV on average (1.4% of their size, and 0.13 eV at most). Cells of twice the size moved 14 barriers by 0.09 eV on average (3.0% of their size, and 0.39 eV at most), and 12 vacancies' formation energies by 0.07 eV on average (2.3% of their size, and 0.29 eV at most). VASP in our DFT code's place moved 7 barriers by 0.01 eV on average (0.3% of their size, and 0.02 eV at most), and 4 vacancies' formation energies by 0.01 eV on average (0.3% of their size, and 0.02 eV at most). The search can miss a lower path or form. Of 53 routes that a test searched again, twice as hard and with other potentials, 4 ended with a saddle or a resting form over 0.1 eV lower, and 2 with one that much higher, by up to 23% of the barrier. Binding energies are less sure in proportion. The denser mesh moved 7 of them by 0.03 eV on average (9% of their size, and 0.06 eV at most), and the larger cells moved 10 by 0.04 eV (10%, and 0.14 eV at most).", "doubts": ["Some of these results are doubtful; see the notes after them."], "host": {"name": "CoSi₂", "structure": "fluorite", "space_group": "Fm-3m (225)", "r²SCAN lattice constants, Å": [5.316, 5.316, 5.316], "r²SCAN bulk modulus, GPa": 197, "supercell": "192 sites, at least 15.04 Å from their images", "formation energy, eV per atom": {"r²SCAN": -0.41, "PBEsol": -0.58, "RPBE": -0.41, "optB86b-vdW": -0.45}, "r²SCAN mean Bader charges, e": {"Co": -1.16, "Si": 0.58}, "r²SCAN chemical potentials, in eV from the pure elements'": {"Co-rich": {"Co": 0.0, "Si": -0.62}, "Si-rich": {"Co": -1.23, "Si": 0.0}}}, "values": {"migration barrier, eV": {"r²SCAN": 1.95, "PBEsol": 2.06, "RPBE": 1.92, "optB86b-vdW": 1.96}, "vacancy's formation energy, eV": {"against pure Si": {"r²SCAN": 2.34, "PBEsol": 2.58, "RPBE": 2.0, "optB86b-vdW": 2.21}, "Co-rich": {"r²SCAN": 1.73, "PBEsol": 1.71, "RPBE": 1.38, "optB86b-vdW": 1.54}, "Si-rich": {"r²SCAN": 2.34, "PBEsol": 2.58, "RPBE": 2.0, "optB86b-vdW": 2.21}}, "activation energy with equilibrium vacancies, eV": {"Co-rich": {"r²SCAN": 2.9, "PBEsol": 3.03, "RPBE": 2.6, "optB86b-vdW": 2.92}, "Si-rich": {"r²SCAN": 3.52, "PBEsol": 3.9, "RPBE": 3.22, "optB86b-vdW": 3.59}}, "binding energy of the lowest pair, eV": {"r²SCAN": 0.77, "PBEsol": 0.75, "RPBE": 0.7, "optB86b-vdW": 0.58}, "activation energy at a fixed concentration of vacancies, eV": {"r²SCAN": 1.17, "PBEsol": 1.32, "RPBE": 1.21, "optB86b-vdW": 1.38}, "the path's highest hop that moves the guest": {"in which": "the guest moves 2.29 Å", "its top over the lowest pair, eV": {"r²SCAN": 1.78, "PBEsol": 1.58, "RPBE": 1.55, "optB86b-vdW": 1.54}}, "directions": "That barrier is for travel in all three dimensions.", "agreement": "r²SCAN, PBEsol, RPBE and optB86b-vdW put the migration barrier from 1.92 to 2.06 eV, a spread of 7% of r²SCAN's value."}, "rates": {"about": "Each is log₁₀ of a rate in s⁻¹, as ν exp(−E/kT) with that functional's energy. ν is 6.6 THz, the frequency in a sine-shaped well of the limiting hop's r²SCAN height, length and mass. That leaves out the entropy and the number of equivalent hops, which can add two or more decades, and an error of 0.1 eV is 0.75 decades at 400 °C.", "one pair's passages over the highest saddle": {"100 °C": {"r²SCAN": -13.5, "PBEsol": -15.1, "RPBE": -13.1, "optB86b-vdW": -13.7}, "400 °C": {"r²SCAN": -1.8, "PBEsol": -2.6, "RPBE": -1.5, "optB86b-vdW": -1.9}, "800 °C": {"r²SCAN": 3.7, "PBEsol": 3.1, "RPBE": 3.8, "optB86b-vdW": 3.6}}}, "the lowest form, in r²SCAN": {"form": "The guest is on a site of Co, 0.4 Å from its centre. Empty or shared sites: Si (2.0 Å from the guest), Si (2.0 Å from the guest). An atom of Co (2.6 Å from the guest) lies off the sites, 2.28 Å from an atom of Si.", "guest's nearest atoms' distances, Å": {"Si": [2.39, 2.39, 2.43, 2.43, 2.57, 2.57], "Co": [2.6, 3.09]}, "guest's Bader charge, e": -1.08, "guest's Bader volume, Å³": 19.9, "guest's moment, μB": 0.0, "relaxation volume, Å³": -6.8, "atoms around the guest (x y z from it, Å)": "Si 1.35 -1.06 -1.67; Si -1.34 -1.06 -1.67; Si -1.38 1.69 1.07; Si 1.39 1.69 1.07; Si -1.31 1.59 -1.55; Si 1.31 1.59 -1.55; Co 0.00 0.40 2.56; Co 0.00 -2.15 2.22; Co -2.52 -2.23 -0.13; Co 2.52 -2.23 -0.13; Co -2.54 0.23 2.34; Co 2.55 0.24 2.35"}, "the highest saddle, in r²SCAN": {"on a hop in which": "an atom of Si moves 2.56 Å", "guest's nearest atoms' distances, Å": {"Si": [2.31, 2.34, 2.35, 2.39, 2.62, 2.65], "Co": [2.57, 2.86, 2.96, 2.98]}, "guest's Bader charge, e": -1.33, "guest's Bader volume, Å³": 18.9, "guest's moment, μB": 0.0, "relaxation volume, Å³": -6.0, "atoms around the guest (x y z from it, Å)": "Si -1.96 -0.88 -0.85; Si -0.26 1.46 1.81; Si 0.93 2.02 -0.78; Si 0.91 -0.85 2.04; Co 2.41 0.63 0.64; Si -1.72 1.83 -0.74; Si -1.71 -0.79 1.87; Co -0.38 -2.02 -1.99; Co 2.18 0.54 -1.92; Co 2.17 -1.95 0.57"}, "path": {"about": "Energies here are r²SCAN's with the quicker settings, over form A, which is the lowest with the final ones. These hops can be repeated without end, and each round advances the guest by 3.76 Å along [0 1 -1] on average.", "forms": {"A": {"energy, eV": 0.0, "form": "The guest is on a site of Co, 0.4 Å from its centre. Empty or shared sites: Si (2.0 Å from the guest), Si (2.0 Å from the guest). An atom of Co (2.6 Å from the guest) lies off the sites, 2.28 Å from an atom of Si."}, "B": {"energy, eV": 1.49, "form": "The guest lies off the sites, 2.26 Å from the nearest. Empty or shared sites: Si (2.3 Å from the guest), Si (2.3 Å from the guest), Co (2.6 Å from the guest). An atom of Co (3.8 Å from the guest) lies off the sites, 2.3 Å from an atom of Si."}, "C": {"energy, eV": 0.92, "form": "The guest lies off the sites, 2.27 Å from the nearest. Empty sites: Si (2.3 Å from the guest), Si (2.3 Å from the guest)."}, "D": {"energy, eV": 0.23, "form": "The guest is on a site of Co, 0.12 Å from its centre. Empty or shared sites: Si (2.2 Å from the guest), Si (2.2 Å from the guest). An atom of Co (2.6 Å from the guest) lies off the sites, 2.31 Å from an atom of Si."}, "E": {"energy, eV": 0.81, "form": "The guest is on a site of Co, 0.59 Å from its centre. Empty or shared sites: Si (1.7 Å from the guest), Si (2.9 Å from the guest). An atom of Co (2.6 Å from the guest) lies off the sites, 2.3 Å from an atom of Si."}, "F": {"energy, eV": 0.78, "form": "The guest lies off the sites, 1.05 Å from the nearest. Empty or shared sites: Co (1.1 Å from the guest), Si (1.3 Å from the guest), Si (3.4 Å from the guest). An atom of Co (3.5 Å from the guest) lies off the sites, 2.34 Å from an atom of Si."}, "G": {"energy, eV": 0.31, "form": "The guest lies off the sites, 0.89 Å from the nearest. Empty or shared sites: Co (0.9 Å from the guest), Si (1.4 Å from the guest). An atom of Co (2.9 Å from the guest) stands on a site of Si."}}, "hops": [{"from": "A", "to": "B", "in which": "the guest moves 2.29 Å", "top, eV": 1.82}, {"from": "B", "to": "C", "in which": "an atom of Co moves 2.6 Å", "top, eV": 1.98}, {"from": "C", "to": "B", "in which": "an atom of Co moves 2.6 Å", "top, eV": 1.98}, {"from": "B", "to": "A", "in which": "the guest moves 2.29 Å", "top, eV": 1.82}, {"from": "A", "to": "D", "in which": "an atom of Si moves 2.8 Å", "top, eV": 1.49}, {"from": "D", "to": "E", "in which": "an atom of Si moves 2.56 Å", "top, eV": 1.9}, {"from": "E", "to": "F", "in which": "the guest moves 1.64 Å", "top, eV": 0.95}, {"from": "F", "to": "G", "in which": "an atom of Co moves 2.29 Å", "top, eV": 1.79}, {"from": "G", "to": "F", "in which": "an atom of Co moves 2.29 Å", "top, eV": 1.79}, {"from": "F", "to": "E", "in which": "the guest moves 1.64 Å", "top, eV": 0.95}, {"from": "E", "to": "D", "in which": "an atom of Si moves 2.56 Å", "top, eV": 1.9}, {"from": "D", "to": "A", "in which": "an atom of Si moves 2.8 Å", "top, eV": 1.49}]}, "notes_on_the_results": {"doubts": ["A host atom's hop limits the path, and atoms can take wrong sites well under its top. Cycles with two host atoms on wrong sites weren't tried, so the barrier is an upper bound.", "The search stopped with hops still untried that might give a lower path.", "The host's atoms are arranged otherwise in the lowest pair than round the lone vacancy. The other methods take r²SCAN's choice for each, which may itself make their binding energies differ."]}, "run_times": ["r²SCAN relaxation of the perfect supercell, in our DFT code (192 atoms): 121 s on 16 vCPUs (AMD EPYC).", "r²SCAN single points at the full cutoff, on the fine mesh with a search for lower electronic states, and on the coarse mesh, in our DFT code, 3 runs (191 to 192 atoms): 898 to 1,333 s each on 32 vCPUs (AMD EPYC).", "single points in PBEsol, RPBE, optB86b-vdW, in our DFT code, 3 runs (191 to 192 atoms): 211 to 303 s each on 8 vCPUs (AMD EPYC).", "relaxations of a reference crystal or molecule in each functional, in our DFT code, 8 runs (1 to 8 atoms): 6 to 29 s each on 8 vCPUs (AMD EPYC).", "a search for forms and paths with the learned potential PET-OMat-S 1.0, which only proposes structures (191 atoms): 4,432 s on 8 vCPUs (AMD EPYC).", "a stretch of the search for the lowest path, which is many r²SCAN relaxations and elastic bands, in our DFT code, 7 runs (191 atoms): 2,855 to 6,959 s each on 16 vCPUs (AMD EPYC, Intel Xeon).", "a stretch of the search for the lowest path, which is many r²SCAN relaxations and elastic bands, in our DFT code (191 atoms): 403 s on one H100.", "r²SCAN single points at the full cutoff, on the fine mesh with a search for lower electronic states, and on the coarse mesh, in our DFT code, 4 runs (191 atoms): 51 to 162 s each on one H100.", "single points in PBEsol, RPBE, optB86b-vdW, in our DFT code (191 atoms): 93 s on one H100.", "a search for single sites' forms with the learned potential PET-OMat-S 1.0, which only proposes structures, 2 runs (191 to 192 atoms): 88 to 312 s each on 4 vCPUs (AMD EPYC).", "r²SCAN relaxations of one site, in our DFT code, 2 runs (191 to 192 atoms): 213 to 601 s each on 8 vCPUs (AMD EPYC, Intel Xeon)."]}